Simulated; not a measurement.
{"formula": "Sr3Ca4Sn3N2", "space_group": "Cmmm", "property": "band gap", "method": {"name": "HSE06, without phonons or spin–orbit coupling, but for the values that name the coupling", "program": "dft", "known_error": "In our tests HSE06 closed several narrow gaps, of up to 0.3 eV, and an optical one of 0.75 eV. A zero can also be false where the real crystal has a lower symmetry."}, "notes": ["The calculation keeps the crystal's symmetry, so it could miss a gap that needs orbitals or charges to order, or atoms to pair."], "values": {"band_gap_eV": 0.0, "band_gap_with_spin_orbit_eV": 0.0}, "structure": {"cell": {"a": 4.87, "b": 25.689, "c": 5.04}, "sites": [["Sr", "2a", 0, 0, 0], ["Sr", "4i", 0, 0.1971, 0], ["Ca", "4i", 0, 0.4037, 0], ["Ca", "4j", 0, 0.0924, 0.5], ["Sn", "2c", 0.5, 0, 0.5], ["Sn", "4j", 0, 0.2902, 0.5], ["N", "4i", 0, 0.1024, 0]], "relaxed_in": "r²SCAN", "starting_structure": "a calculated one from the Open Quantum Materials Database"}, "ground_state": {"method": "r²SCAN", "program": "dft", "energy_above_hull_meV_per_atom": 20, "band_gap_eV": 0.0, "band_gap_with_spin_orbit_eV": 0.0, "magnetic_order": "none"}, "notes_on_the_results": {"notes": ["The valence and conduction bands overlap, by at least 0.55 eV.", "When HSE06 is made self-consistent with spin–orbit coupling, any gap is still under 0.05 eV."]}, "run_times": {"this_property": ["HSE06 single point with band energies (12 atoms, 72 k-points, bands at 5 k-points): 54 s on 16 vCPUs (Intel Xeon).", "HSE06+SOC single point with band energies (12 atoms, 72 k-points, bands at 2 k-points): 5.1 min on 32 vCPUs (Intel Xeon).", "Together these used 3.0 vCPU-hours."]}}